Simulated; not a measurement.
{"formula": "Na3Sc2PuTe6", "space_group": "C2/m", "property": "Bader charges", "method": {"name": "r²SCAN+rVV10, with Bader's analysis of the density", "program": "our DFT code", "known_error": "In our tests on over 100 crystals, our DFT code's and VASP's mean charges of an element differed by 0.01 e in the median, and by about 0.3 e at most, in perchlorates, where our DFT code's match a calculation with all the electrons."}, "notes": ["A Bader charge is not an oxidation state: in a salt it's usually smaller, and in an alloy it also counts how the atoms share the space.", "Our own script averages the atoms' charges, and gives any maximum of the density on a bond between two like atoms of a non-metal or metalloid to those atoms.", "The values leave out spin–orbit coupling.", "The remaining notes are on the crystal's structure and ground state.", "A partly filled 5f shell has several states in r²SCAN, and a calculation can end in one that is up to 0.1 eV per atom above the lowest, with another gap and another ranking of the magnetic orders.", "With moments on an open 5f shell, the gap in r²SCAN+rVV10 was typically one to two thirds of HSE06's in our tests, both without spin–orbit coupling, which may narrow them.", "r²SCAN+rVV10 can choose the wrong magnetic order, or give one to a crystal that really has none."], "caution": "The crystal's structure or ground state is in some doubt; see the notes after the results.", "values": {"mean_charges_e": {"Na": 0.85, "Sc": 1.72, "Pu": 1.59, "Te": -1.26}, "mean_basin_volumes_Å3": {"Na": 10.0, "Sc": 12.1, "Pu": 22.8, "Te": 46.7}}, "structure": {"cell": {"a": 7.457, "b": 13.005, "c": 7.791, "beta": 108.88}, "sites": [["Na", "2a", 0, 0, 0], ["Na", "4g", 0, 0.3398, 0], ["Sc", "4h", 0, 0.1677, 0.5], ["Pu", "2d", 0, 0.5, 0.5], ["Te", "4i", 0.2259, 0, 0.7271], ["Te", "8j", 0.2512, 0.3247, 0.7286]], "relaxed_in": "r²SCAN+rVV10", "starting_structure": "a calculated one from the Alexandria database"}, "ground_state": {"method": "r²SCAN+rVV10", "program": "our DFT code", "energy_above_hull_meV_per_atom": 7, "magnetic_order": "antiferromagnetic"}, "notes_on_the_results": {"notes": ["The remaining notes are on the crystal's structure and ground state.", "The ground state's moments on plutonium are the spins alone, without the orbital moments that spin–orbit coupling brings. The real moments on plutonium, and their order, may be quite different, or they may vanish.", "The ground state's band edges weren't searched for again with spin–orbit coupling, so its gap with that may be too wide."]}, "run_times": {"this_property": ["Our DFT code, r²SCAN+rVV10 single point with Bader charges, with its SCF unconverged (24 atoms, 72 k-points, spin-polarised): 25 min on 16 vCPUs (Intel Xeon).", "Our DFT code, r²SCAN+rVV10 single point with Bader charges (24 atoms, 72 k-points, spin-polarised): 18 min on 32 vCPUs (Intel Xeon).", "Together these used 16 vCPU-hours."]}}